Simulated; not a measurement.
{"formula": "C14H18Cl2N6O6Pd", "space_group": "P-1", "property": "band gap", "method": {"name": "HSE06, without phonons or spin–orbit coupling, but for the values that name the coupling", "program": "dft", "known_error": ""}, "notes": ["If this gap lies between the filled and the empty d levels of Pd, excitations within that shell can absorb light far below it.", "HSE06's band edges were sought on its k-mesh, at points where the ground state's bands lie at or near their edges, and where its own levels pointed to a narrower gap. So a place that symmetry doesn't fix is usually taken from those bands, and is only rough.", "Coordinates of k are in the reciprocal axes of the conventional cell."], "values": {"band_gap_eV": 3.33, "gap_type": "indirect", "valence_top_at": "zone-boundary point k = (0.5, 0.5, 0)", "conduction_bottom_at": "zone-boundary point k = (0, 0.5, 0.5)", "least_direct_gap_eV": 3.38, "least_direct_gap_at": "near k = (−0.17, 0.5, 0.33)", "band_gap_with_spin_orbit_eV": 3.27}, "structure": {"cell": {"a": 7.319, "b": 8.07, "c": 8.921, "alpha": 75.43, "beta": 76.16, "gamma": 70.9}, "sites": [["Pd", "1a", 0, 0, 0], ["C", "2i", 0.0673, 0.4239, 0.311], ["C", "2i", 0.0835, 0.1407, 0.6515], ["C", "2i", 0.2069, 0.7741, 0.4253], ["C", "2i", 0.2281, 0.8374, 0.2664], ["C", "2i", 0.2952, 0.1203, 0.6395], ["C", "2i", 0.3613, 0.526, 0.8499], ["C", "2i", 0.4145, 0.9499, 0.7138], ["O", "2i", 0.0784, 0.2375, 0.3737], ["O", "2i", 0.3642, 0.2418, 0.5634], ["O", "2i", 0.4555, 0.6654, 0.818], ["N", "2i", 0.0122, 0.7867, 0.4727], ["N", "2i", 0.0486, 0.8912, 0.2212], ["N", "2i", 0.3362, 0.8208, 0.7528], ["H", "2i", 0.0842, 0.4937, 0.6669], ["H", "2i", 0.118, 0.4284, 0.1856], ["H", "2i", 0.1643, 0.4628, 0.3625], ["H", "2i", 0.2067, 0.5766, 0.8987], ["H", "2i", 0.3089, 0.7292, 0.5061], ["H", "2i", 0.3585, 0.8501, 0.183], ["H", "2i", 0.3776, 0.4779, 0.7421], ["H", "2i", 0.4371, 0.4194, 0.9347], ["H", "2i", 0.4369, 0.0647, 0.2725], ["Cl", "2i", 0.188, 0.1881, 0.981]], "relaxed_in": "r²SCAN+rVV10", "starting_structure": "a measured one from the Crystallography Open Database"}, "ground_state": {"method": "r²SCAN+rVV10", "program": "dft", "energy_above_hull_meV_per_atom": 443, "band_gap_eV": 2.16, "magnetic_order": "none"}, "notes_on_the_results": {"notes": ["The gap with spin–orbit coupling is HSE06's, less the 0.06 eV that the coupling takes from the gap in r²SCAN on this structure.", "The remaining notes are on the crystal's structure and ground state.", "Its volume ends 7% smaller than in the measured structure from which it began. The calculation leaves out thermal and zero-point expansion."]}, "run_times": {"this_property": ["HSE06 single point with band energies (47 atoms, 24 k-points, bands at 5 k-points): 29 s on 32 vCPUs (AMD EPYC).", "r²SCAN single point, 2 runs (47 atoms): 7 s (24 k-points) and 27 s (100 k-points) on 16 vCPUs (AMD EPYC).", "r²SCAN single point with band energies, 3 runs (47 atoms, 24 k-points): from 11 s (bands at 30 k-points) to 20 s (bands at 93 k-points) on 16 vCPUs (AMD EPYC), summing to 49 s.", "r²SCAN+SOC single point with band energies (47 atoms, 24 k-points, with a search for the band edges over many further k-points): 28 s on 16 vCPUs (AMD EPYC).", "Together these used 45 vCPU-minutes.", "Of these, the runs added for a study of the band edges with spin–orbit coupling (methods run: r²SCAN, r²SCAN+SOC) used 30 vCPU-minutes.", "A calculation may also rest on runs that weren't added for it."]}}